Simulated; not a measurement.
{"formula": "Pb4EuSb3O13", "space_group": "Cm", "property": "band gap", "method": {"name": "HSE06, without phonons or spin–orbit coupling", "program": "dft", "known_error": "We have no test on trivalent europium, whose empty 4f level may set the gap, and in our tests on three chalcogenides of divalent europium, whose gaps start from 4f levels, HSE06 was 1 to 1.5 eV narrower than the measured gap."}, "notes": ["The least direct gap is taken within one spin.", "Spin–orbit coupling, which is left out, splits a partly filled f shell, and may change this gap markedly.", "Coordinates of k are in the reciprocal axes of the conventional cell.", "The remaining notes are on the crystal's structure and ground state.", "r²SCAN puts Eu's filled 4f levels too high, which narrows the gap of a compound of divalent Eu or closes it, and its volume can be 5% too small. It also binds trivalent Eu too weakly, by about 0.6 eV for each Eu atom beyond its usual error, in our test against measurement.", "r²SCAN can choose the wrong magnetic order, or give one to a crystal that really has none."], "caution": "The crystal's structure or ground state is in some doubt; see the notes after the results.", "values": {"band_gap_eV": 2.5, "gap_type": "between opposite spins", "valence_top_at": "zone-boundary point k = (0.5, 0.5, −0.5)", "conduction_bottom_at": "Γ", "least_direct_gap_eV": 2.86, "least_direct_gap_at": "Γ", "band_gap_with_spin_orbit_eV": null}, "structure": {"cell": {"a": 13.098, "b": 7.596, "c": 7.658, "beta": 125.01}, "sites": [["Pb", "2a", 0, 0, 0], ["Pb", "2a", 0.0162, 0, 0.5152], ["Pb", "4b", 0.256, 0.2547, 0.4794], ["Eu", "2a", 0.5079, 0, 0.499], ["Sb", "2a", 0.5061, 0, 0.9975], ["Sb", "4b", 0.2556, 0.2505, 0.9984], ["O", "2a", 0.1954, 0, 0.9585], ["O", "2a", 0.4252, 0, 0.6914], ["O", "2a", 0.5956, 0, 0.3104], ["O", "2a", 0.8141, 0, 0.0275], ["O", "2a", 0.8867, 0, 0.6356], ["O", "4b", 0.1229, 0.3051, 0.0445], ["O", "4b", 0.1404, 0.2748, 0.6912], ["O", "4b", 0.3677, 0.2276, 0.3099], ["O", "4b", 0.3929, 0.1964, 0.9626]], "relaxed_in": "r²SCAN", "starting_structure": "a guess, made by putting other elements into another crystal's structure, and relaxing or resizing it with learned potentials"}, "ground_state": {"method": "r²SCAN", "program": "dft", "energy_above_hull_meV_per_atom": 0, "band_gap_eV": 0.73, "band_gap_with_spin_orbit_eV": 0.71, "magnetic_order": "ferromagnetic", "kind_of_order_is_decided_in_this_method": false}, "notes_on_the_results": {"notes": ["The valence top is in the majority spin, and the conduction bottom in the other.", "HSE06 with spin–orbit coupling isn't set up here for magnets. The change that the coupling makes in r²SCAN would leave a gap of 2.48 eV, but what it does to this partly filled shell there needn't hold in HSE06.", "The remaining notes are on the crystal's structure and ground state.", "The crystal's relaxation began in space group R3m with 21 atoms in the primitive cell, and didn't keep that symmetry.", "Its Eu has a moment of about 6 μB, which marks it as trivalent, or nearly so. The real trivalent ion has no moment in its ground state, since its orbital moment, which is left out here, cancels its spin. r²SCAN also puts its one empty majority-spin 4f level at or just above the Fermi level, which closes any real gap or makes it far too narrow.", "The magnetic order is undecided, since the lowest states are too close to rank with confidence. The spins lie 7.6 Å or more apart and hardly couple, so they would be paramagnetic at all but the lowest temperatures."]}, "run_times": {"this_property": ["HSE06 single point with band energies (21 atoms, 3×3×3 k-mesh, bands at 7 k-points, spin-polarised): 2.3 min on 16 vCPUs (Intel Xeon)."]}}